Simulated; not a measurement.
{"formula": "Sc8Ag", "space_group": "I4/mmm", "property": "optical response and colour of a metal", "method": {"name": "r²SCAN", "program": "dft", "known_error": "In our tests on 21 metals, its reflectance near 633 nm missed the measured one by 4 percentage points in the median, but by 19 to 28 in copper, TiN and AuAl₂, and in an earlier test by 38 in VN."}, "notes": ["The spectrum is that of independent particles, without local fields or spin–orbit coupling. The free electrons' damping isn't calculated, but taken as 0.1 eV. The transitions between bands are smeared by 0.1 eV, and their lifetimes, which would smooth peaks and dips, are left out.", "A reflectance is a flat surface's at normal incidence, and the colour is that of its mirror reflection in daylight. They and ε are means over polarisations. The film is free-standing and has that mean ε, and the sunlight is AM1.5G. The sphere is far smaller than the wavelength, and a value for a range is a mean over photon energy. The dip is the lowest clear local minimum from 390 to 750 nm, and its place is only rough.", "These are the figures of the magnetic order that is given, and can change much with that order. The plasma energy and colour can be far off if the moments are false.", "The lowest plasmon is taken as the first energy at which ε₁ rises through zero with an ε₂ under 2, or under 5 if that zero is sharp. The strongest peak of energy loss can lie far higher. Over 8 eV ε₁ often grazes zero, so the plasmon can be many eV wide, and another zero could have counted. Its energy hasn't been tested against measurement.", "The remaining notes are on the crystal's structure and ground state.", "r²SCAN can give a metal moments that are too large, or that the real one lacks, and can choose the wrong order."], "structure": {"cell": {"a": 10.953, "c": 3.565}, "sites": [["Sc", "8h", 0.3417, 0.3417, 0], ["Sc", "8i", 0.3365, 0, 0], ["Ag", "2a", 0, 0, 0]], "relaxed_in": "r²SCAN", "starting_structure": "a calculated one from the Alexandria database"}, "values": {"unscreened_plasma_energy_of_free_electrons_eV": 2.16, "least_unscreened_plasma_energy_over_polarisations_eV": 1.54, "polarisation_of_plasmon_and_onset": "along c", "lowest_plasmon_eV": 12.27, "interband_onset_eV": null, "reflectance_percent": {"450 nm": 43, "550 nm": 47, "633 nm": 50, "650 nm": 51}, "permittivity_at_633_nm": {"ε1": -1.7, "ε2": 14}, "dip_in_reflectance": {"wavelength_nm": 410, "reflectance_percent": 37}, "interband_ε2": {"0.5 eV": 54, "0.75 eV": 43, "1 eV": 30, "1.25 eV": 22, "1.5 eV": 19, "2 eV": 13, "3 eV": 8.3, "5 eV": 4.0}, "plasmonic_quality_−ε1/ε2_at_633_nm": 0.13, "colour_CIELAB": {"L*": 75, "a*": -1, "b*": 5, "C*": 5}, "sunlight_absorbed_by_an_opaque_piece_percent": 47, "daylight_through_a_10_nm_film_percent": 35, "width_of_hyperbolic_range_eV": 0.0, "absorption_of_a_small_sphere_in_water_um2_per_um3": {"400 to 700 nm": 23, "700 to 1350 nm": 6.9}, "mean_interband_ε2_from_800_to_2500_nm": 32}, "ground_state": {"method": "r²SCAN", "program": "dft", "energy_above_hull_meV_per_atom": 95, "magnetic_order": "ferromagnetic"}, "notes_on_the_results": {"notes": ["The free electrons' plasma energy is 2.16 eV (1.5 across c and 3.0 along c). The plasmon is given for light polarised along c, where the crystal conducts best. That polarisation's ε₁ first rises through zero at 1.25 eV, but with an ε₂ of 21 that is too damped to count as a plasmon. The lowest zero that is sharp, or has little loss, is the plasmon at 12.27 eV.", "Up to 8 eV, the mean ε₂ of the transitions between bands has local peaks of 11 at 3.6 eV and 5.3 at 6.4 eV. For light polarised along c, the ε₂ of the transitions between bands is already over 1 at 0.3 eV, the lowest energy that is looked at, so no onset is given. A clear window, in which it stays under 1 just above the plasmon, is looked for only where the plasmon lies under 5 eV.", "At 633 nm, depending on the polarisation, it reflects 49% across c and 53% along c, a contrast of 5 points by the unrounded values.", "Between 0.5 and 5 eV, a small sphere of it in water absorbs with its most prominent peak at 4.64 eV, where its cross-section for each volume is 90 μm² per μm³ and ε is −2.0 + 4.9i for the polarisation that absorbs most. The sphere's plasmon needs ε₁ near −3.5 and a small ε₂.", "From 5.69 eV to 6.25 eV, ε₁ is negative for one polarisation and positive for another, and that is the widest of several such stretches. But to count as hyperbolic it has to be larger in size than ε₂ in both, and no such range is 0.05 eV wide. Within that stretch it comes nearest at 6.00 eV, where ε is 0.60 + 4.6i across c and −0.82 + 4.9i along c."]}, "run_times": {"this_property": ["r²SCAN single point with independent-particle optics (9 atoms, 648 k-points, 157 bands, k·p interpolation between the k-points, spin-polarised): 46 s on 16 vCPUs (AMD EPYC)."]}}